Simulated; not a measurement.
{"formula": "GeSe", "space_group": "I4/m", "property": "effective masses", "method": {"name": "r²SCAN+rVV10 without spin–orbit coupling or phonons, as the bare bands' conductivity masses, averaged over each edge's carriers at 300 K", "program": "The DFT code and BoltzTraP2 26.3.1", "known_error": "In our tests against HSE06 with spin–orbit coupling, r²SCAN's mean masses were 8% off for the electrons of 12 semiconductors and 13% off for the holes of nine, which were mostly too light."}, "notes": ["A carrier's mass is the harmonic mean over directions.", "The distance to the next band is the least at one k-point, among the states within 0.1 eV of the edge.", "Coordinates of k are in the reciprocal axes of the conventional cell.", "The remaining notes are on the crystal's structure and ground state.", "The gap in r²SCAN+rVV10 is typically 20 to 30% too narrow, by our tests."], "caution": "The crystal's structure or ground state is in some doubt; see the notes after the results.", "values": {"electron_mass_mₑ": 0.32, "electron_masses_by_direction_mₑ": {"in the ab plane": 0.43, "along c": 0.21}, "electron_density_of_states_mass_mₑ": 0.37, "effective_density_of_conduction_states_at_300_K_per_cm3": 5.6e+18, "conduction_bottom_at": "zone-boundary point k = (1, 0, 0)", "distance_to_the_next_conduction_band_eV": 0.77, "hole_mass_mₑ": 0.92, "hole_masses_by_direction_mₑ": {"in the ab plane": 0.68, "along c": 3.2}, "hole_density_of_states_mass_mₑ": 5.3, "effective_density_of_valence_states_at_300_K_per_cm3": 3.1e+20, "valence_top_at": "near k = (0.32, 0.19, 0.05)", "distance_to_the_next_valence_band_eV": 0.01}, "structure": {"cell": {"a": 11.08, "c": 3.642}, "sites": [["Ge", "8h", 0.1151, 0.2132, 0], ["Se", "8h", 0.1358, 0.6589, 0]], "relaxed_in": "r²SCAN+rVV10", "starting_structure": "a calculated one from the Alexandria database"}, "ground_state": {"method": "r²SCAN+rVV10", "program": "dft", "energy_above_hull_meV_per_atom": 135, "magnetic_order": "none"}, "notes_on_the_results": {"notes": ["The remaining notes are on the crystal's structure and ground state.", "The crystal lies 135 meV per atom above another structure of this formula, one from Alexandria in space group R-3m, whose strongest bonds, judged by their lengths, form layers.", "Another structure of this formula, a measured one (COD 1528768) in space group Pnma, whose strongest bonds, judged by their lengths, form layers, lies 106 meV per atom below the crystal."]}, "run_times": {"this_property": ["r²SCAN+rVV10 single point with band energies, 2 runs (8 atoms, 40 k-points): 9 s (bands at 1 k-point) and 16 s (bands at 53 k-points) on 4 vCPUs (Intel Xeon).", "r²SCAN+rVV10 single point with band energies, 5 runs (8 atoms, 40 k-points): from 6 s (bands at 259 k-points) to 18 s (bands at 320 k-points) on 16 vCPUs, summing to 55 s.", "BoltzTraP2, band interpolation and Boltzmann transport (8 atoms, 5 bands, 820 irreducible k-points): 51 s on 4 vCPUs (AMD EPYC).", "Together these used 20 vCPU-minutes."]}}